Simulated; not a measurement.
{"formula": "LiV3O8", "space_group": "P2_1/m", "property": "the electronic and static permittivities, Born charges and optical vibrations at Γ", "method": {"name": "the dielectric response, starting from the crystal as relaxed in HSE06", "program": "our DFT code", "run_in": "HSE06", "as_run": ["Our DFT code calculated the response to a field and the vibrations at Γ by perturbation theory in HSE06, for the relaxed crystal. The force constants come from a coarser k-mesh than usual, and are corrected by the change that r²SCAN shows between the two."], "by_quantity": ["birefringence: HSE06, of the electrons alone, at long wavelengths; in size", "refractive index: HSE06, of the electrons alone, at long wavelengths"], "in_general": "Perturbation theory gives the electronic permittivity and, except in most magnets, the Born charges. Where it can't take the ground state's functional, another stands in. Harmonic vibrations give the ions' part. Against measurements, r²SCAN's electronic permittivity was typically 5% off (HSE06's 2%), at worst 31% high or 66% low, and the top frequency 3%. Across 120 crystals, r²SCAN's static permittivity was typically 4% off below 20, and 21% above. Our DFT code gives the electrons' response and force constants. A repeat uses VASP. Our own scripts take slopes where runs give only forces or Berry phases, impose symmetry and sum rules, find the modes, and apply Gonze and Lee's formulas.", "caveats": ["Those differ slightly, which adds to the error of any difference between the runs, and can by itself fail a check."]}, "notes": ["Our DFT code calculated the response to a field and the vibrations at Γ by perturbation theory in HSE06, for the relaxed crystal. The force constants come from a coarser k-mesh than usual, and are corrected by the change that r²SCAN shows between the two."], "caution": "Some of these results are doubtful; see the notes after them.", "values": {"electronic_permittivity": 4.46, "static_permittivity": null, "refractive_index": 2.111, "birefringence": 0.444, "lowest_optical_vibration_at_Γ_in_cm⁻¹": -69, "highest_vibration_at_Γ_without_the_longitudinal_shift_in_cm⁻¹": 1115, "highest_vibration_at_Γ_with_the_longitudinal_shift_in_cm⁻¹": 1117}, "structure": {"cell": {"a": 6.781, "b": 3.543, "c": 11.758, "beta": 105.08}, "sites": [["Li", "2e", 0.177, 0.25, 0.1812], ["V", "2e", 0.6935, 0.25, 0.0372], ["V", "2e", 0.7305, 0.25, 0.3096], ["V", "2e", 0.8757, 0.25, 0.5826], ["O", "2e", 0.0498, 0.25, 0.4268], ["O", "2e", 0.1825, 0.25, 0.6752], ["O", "2e", 0.3945, 0.25, 0.9614], ["O", "2e", 0.5066, 0.25, 0.2272], ["O", "2e", 0.678, 0.25, 0.4535], ["O", "2e", 0.7732, 0.25, 0.6888], ["O", "2e", 0.8178, 0.25, 0.9392], ["O", "2e", 0.8649, 0.25, 0.1716]], "relaxed_in": "HSE06", "starting_structure": "a calculated one from the Materials Project"}, "notes_on_the_results": {"notes": ["Electronic permittivity ε∞, with the ions held: 5.18 along b, and from 3.35 to 4.84 in the plane of a and c, with a mean of 4.46. Well below the gap and above the vibrations, the mean gives a refractive index of 2.111, and the birefringence is 0.444.", "Born charges in e, as means over directions, with their range over an element's sites: Li +1.48, V +4.76 to +5.56, O −2.79 to −1.42.", "The static permittivity is too unsure to count as a result. A vibration at Γ is imaginary, at 69i cm⁻¹, so in HSE06 the crystal would distort, unless zero-point motion or heat holds it. The ions' response holds only at a minimum. Moving the atoms along the vibration at 69i cm⁻¹ would lower the space group to P-1. From the electrons and the real vibrations alone, the static permittivity would be 52.3 along b, and from 7.68 to 35.3 in the plane of a and c, with a mean of 31.7.", "Optical vibrations at Γ, without the longitudinal shift, run from 69i to 1115 cm⁻¹, and number 69. Other imaginary ones lie at 67i cm⁻¹. The lowest one's kinetic energy is 96% Li, and the highest one's 74% O and 26% V. With the field that a long polar wave brings, the highest frequency in any direction is 1117 cm⁻¹."], "on_the_method": {"caveats": ["The static permittivity is too unsure to count as a result. A vibration at Γ is imaginary, at 69i cm⁻¹, so in HSE06 the crystal would distort, unless zero-point motion or heat holds it.", "Other imaginary ones lie at 67i cm⁻¹."]}}, "run_times": {"this_calculation": ["Our DFT code, HSE06 DFPT Γ-point phonons with their ground state (24 atoms, 18 k-points): 69 min on 16 vCPUs (Intel Xeon).", "Our DFT code, r²SCAN DFPT Γ-point phonons with their ground state (24 atoms, 18 k-points): 14 min on 16 vCPUs (Intel Xeon).", "Our DFT code, r²SCAN DFPT Γ-point phonons with their ground state (24 atoms, 60 k-points): 82 s on 16 vCPUs (Intel Xeon).", "Our DFT code, HSE06 single point (24 atoms, 18 k-points): 17 s on 16 vCPUs (Intel Xeon).", "Our DFT code, HSE06 DFPT permittivity and Born charges with their ground state (24 atoms, 18 k-points): 8.0 min on 16 vCPUs (Intel Xeon).", "Together these used 25 vCPU-hours."]}}